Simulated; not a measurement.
{"formula": "IrF3", "space_group": "R-3c", "property": "point defect", "of": {"defect": "Cl on F's site"}, "method": {"name": "HSE06 supercell at one k-point, with the atoms held where r²SCAN left them after a search in PBEsol, and corrected for its size", "program": "VASP 6.6.1, with our DFT code for the band gap and the permittivities, and pydefect 0.10.1 for the correction"}, "notes": ["Charges from +2 to −2 were calculated, in a supercell of 64 atoms whose images lie 9.9 Å apart. There, at one mean-value k-point, away from Γ, VASP relaxed 14 defect structures with PBEsol, and then, with r²SCAN, the best at each charge that the defect held. A relaxation stops, often at its first step in the second functional, once it is predicted to gain under 4 meV more in the first or 8 meV in the second, and that gain is counted. One that runs out of steps may have up to 50 meV left. The size correction (after Kumagai and Oba) uses a static permittivity of 5.6 to 6.2 by axis.", "An electron that might trap itself beside it wasn't sought. Only the nearest neighbours are listed, so longer bonds may be left out.", "In such a compound of Ir, HSE06's gap may be too wide as well as too narrow, and the levels' depths err with it.", "The remaining notes are on the crystal's structure and ground state.", "In our tests on compounds of Rh, Ir, Pd, Pt or Au with oxygen or a halogen, the gap in r²SCAN was typically 30 to 50% narrower than HSE06's, which may itself be too wide."], "structure": {"cell": {"a": 4.94, "c": 13.723}, "sites": [["Ir", "6b", 0, 0, 0], ["F", "18e", 0.3301, 0, 0.25]], "relaxed_in": "r²SCAN", "starting_structure": "a measured one from the Crystallography Open Database"}, "values": {"host_band_gap_eV": 3.23, "stable_charges": [0], "transition_levels": []}, "ground_state": {"method": "r²SCAN", "program": "our DFT code", "energy_above_hull_meV_per_atom": 0, "magnetic_order": "none"}, "notes_on_the_results": {"notes": ["VASP then ran HSE06 on one of the defect's structures and on the perfect cell, with the atoms held. Those are the states that were stable in r²SCAN or might become so, and the hybrid hasn't tested any other charge. The valence-band top is the perfect cell's highest level, moved by r²SCAN's step from its k-point to the true top, and the gap of 3.2 eV is HSE06's by our DFT code. These values leave out spin–orbit coupling, which narrows the ground state's gap by 0.08 eV.", "The defect is neutral at every Fermi level, with no level found in the gap. No positive state was found to be stable in the gap. No negative state was found to be stable in the gap.", "Counting from the valence-band top, the study from r²SCAN's energies, in the same gap, has no level in the gap.", "At a charge of 0, it has 2 Ir at 2.22 Å and 2 F at 2.64 Å, where F had 2 Ir at 2.01 Å and 2 F at 2.82 Å."], "on_the_method": {"known_error": "This sort of defect wasn't checked systematically, but donors' levels deeper than 0.1 eV were 0.3 eV from measured ones on average, and anion vacancies' 0.5 eV."}}, "run_times": {"this_property": ["Our DFT code, r²SCAN single point (8 atoms, 100 k-points): 5 s on 4 vCPUs (AMD EPYC).", "Our DFT code, HSE06 single point with band energies (8 atoms, 100 k-points, bands at 1 k-point): 19 s on 16 vCPUs (AMD EPYC).", "Our DFT code, r²SCAN single point with band energies (8 atoms, 6×6×6 k-mesh, bands at 4 k-points): 7 s on 4 vCPUs (AMD EPYC).", "Our DFT code, r²SCAN DFPT Γ-point phonons, permittivity and Born charges with their ground state (8 atoms, 196 k-points, further k-points of its own for the field's response): 24 s on 16 vCPUs (Intel Xeon).", "pydefect, finite-size charge corrections, 13 runs: 2 to 4 s each on 4 vCPUs (AMD EPYC), summing to 39 s.", "Its runs, timed or not, include those on the perfect crystal, and the semilocal search for the defect's structures."]}}